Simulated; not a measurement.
{"defect": "interstitial H", "place": "3.3 Å inside the electrode from interface 1", "stack": "monoclinic HfO₂(010) between Mo(110) electrodes with 5.6 more O per nm²", "series": ["Interstitial H, in a stack of monoclinic HfO₂(010) between Mo(110) electrodes with 5.6 more O per nm², by its depth", "Interstitial H inside the electrode, for monoclinic HfO₂ between electrodes, by the electrode"], "model": "The clean cell has 255 atoms and an area of 107 Å², with sides of 10.6 and 10.2 Å. It repeats the electrode and the oxide with no vacuum, so it's a shorted capacitor with two interfaces, whose outer planes of metal are 21.5 Å apart. The electrode is 5 atomic planes of bcc Mo(110). It's strained by +2.5% and −1.0% in the plane, to fit the oxide, which has r²SCAN's lattice. The oxide has 6 O atoms beyond its formula for each interface. From interface 1 to 2, its planes of 8 cations have 14, 16, 16, 16, 16, 16, 16 and 14 O atoms before, between and after them. The learned potential PET-MAD annealed its faces from 2200 K, with springs that kept the electrode whole and the layers from mixing. r²SCAN took the lowest of 3 such stacks, tried 14 local disturbances on it (none of the last round lowered it by over 0.06 eV), and relaxed its atoms and period. It is one model, and a real interface has many structures.", "method": "Plane-wave PAW DFT, with waves that fade out about a cutoff of 510 eV and end at 561, a shifted 2×2×1 k-mesh and 0.2 eV of Gaussian smearing, extrapolated to none. The meta-GGA r²SCAN relaxed all the atoms. The screened hybrid HSE06, the meta-GGA LAK and the GGA PBEsol are single points on its structures. Each functional's last run had a search for lower electronic states, and a free spin unless a note says otherwise. A hybrid gives the oxide the widest gap of these, and is the least suited to the metal. The learned potential PET-MAD tried it in 14 voids of this region, and relaxed 21 more starts around the best. r²SCAN relaxed 5 of the resulting forms. Before r²SCAN's lowest form was chosen, another learned potential relaxed 64 distortions of the best so far, and r²SCAN relaxed 3 of the new forms that it gave. The lattice is the clean stack's. Every formation energy includes r²SCAN's step to a 4×4×1 mesh, which is +0.01 eV. The oxide's band edges are its bulk's in the same functional, lined up by the potential at its inner atoms. The cell is neutral, so any charge on the defect comes from the electrodes, whose Fermi level sets it. Every value is for this cell's 9.4 × 10¹³ defects per cm², with no correction to a lone defect. Inside the oxide that density favours smaller charges, lowers a positive defect's levels and raises a negative one's. No value has vibrations or temperature.", "known_errors": "Against 10 measured barriers for electrons, in stacks with stoichiometric interfaces, HSE06 was 1.34 eV off on average (42% of their size), mostly too low. That failed our check, as it did no better between like cases than predicting no change. Against 8 measured barriers for electrons, in stacks with oxidised interfaces, HSE06 was 0.80 eV off on average (25% of their size), mostly too low. That failed our check, as it did no better between like cases than predicting no change. A defect's shift of the barrier had the measured sign in 9 of 9 cases in HSE06, as a median over sites, though 7 of those medians were under 0.1 eV. No formation energy or size of a shift was checked. Where this model's barriers differ from a real gate's, a defect inside the oxide can take another charge there, and its energy differs by about its charge times that. In r²SCAN, doubling the cell's area (at one k-point) lowered the formation energies of charged defects inside the oxide by 0.07 to 0.21 eV in HfO₂ (four cases, averaging 3.5% of their mean size) and by 0.4 to 0.5 eV in SiO₂ (three, 23%). It moved two in amorphous Al₂O₃ by −0.1 and +0.7 eV, the second of which had rebuilt the small cell's glass, and two at an interface by up to 0.06 eV. A harder search, from other random starts, agreed within 0.02 eV in 22 of 23 sampled cases, and lowered one O vacancy in a glass by 1.4 eV (23%). Both used only PET-MAD. Further starts from another learned potential lowered 5 of 50 cases by over 0.1 eV, by a median of 0.4 eV (19%) and up to 4.8, and the method says whether this case had those. No search annealed, so a lower form can still be missed, above all in a glass.", "conventions": "A formation energy exchanges atoms with H₂ molecules. Edges and peaks count from the Fermi level, and the near atoms' places from the defect, with z rising through the oxide from interface 1 to 2. The barrier runs from the Fermi level to the oxide's conduction edge. The bands' shift fades towards a far electrode because the two are shorted. The barrier's shift follows that of the bands back to the nearer interface, and a positive one raises the electrode's effective work function.", "formation_energy_eV": {"HSE06": 0.33, "LAK": 0.49, "r²SCAN": 0.41, "PBEsol": 0.23}, "electron_barrier_of_the_clean_interface_eV": {"HSE06": 1.72, "LAK": 1.47, "r²SCAN": 1.32, "PBEsol": 1.06}, "shift_of_that_barrier_eV": {"HSE06": -0.01, "LAK": -0.01, "r²SCAN": -0.01, "PBEsol": -0.01}, "agreement_of_the_functionals": {"formation_energy": "the same sign in all, with a spread of 0.26 eV, or 71% of its mean size", "shift_of_the_barrier": "within 0.02 eV of zero in all, with a spread of 0.00 eV"}, "relaxed_structure": {"r²SCAN": {"bonds_angstrom": {"H256": {"Mo59": 1.84, "Mo33": 1.84, "Mo45": 1.85, "Mo60": 1.88}}, "largest_move_of_a_host_atom_angstrom": {"within 5 Å": 0.1, "beyond": 0.02}, "near_atoms_angstrom": {"H256": [0.0, 0.0, 0.0], "Mo59": [-0.2, -1.33, 1.26], "Mo33": [-1.45, -0.24, -1.12], "Mo45": [1.38, 0.45, -1.14], "Mo60": [0.11, 1.46, 1.18], "Mo44": [1.06, -2.28, -1.08], "Mo57": [2.55, -0.57, 1.13], "Mo42": [-1.16, 2.46, -1.12], "Mo51": [-2.64, 0.73, 1.13], "Mo75": [1.26, 0.48, 3.24], "Mo32": [-1.65, -2.93, -1.06], "Mo29": [-0.17, -1.29, -3.29], "Mo30": [0.09, 1.42, -3.36], "Mo50": [-2.91, -1.94, 1.12], "Mo38": [1.58, 3.14, -1.12], "Mo58": [2.83, 2.13, 1.08], "Mo63": [-1.59, -0.27, 3.42]}}}, "other_minima_without_the_electronic_search": {"r²SCAN": [{"eV_higher": 0.05, "bonded_to": "four Mo"}]}, "electrons": {"HSE06": {"oxide_edges_nearest_the_defect_in_the_clean_stack_eV": {"valence": -3.96, "conduction": 1.72}, "bader_charges": {"H256": -0.55, "Mo59": 0.11, "Mo33": 0.07, "Mo45": 0.06, "Mo60": 0.15}, "their_changes_from_the_clean_stack": {"Mo59": 0.08, "Mo33": 0.08, "Mo45": 0.07, "Mo60": 0.1}, "spin_on_the_near_atoms_muB": 0.0, "shift_of_the_oxide's_bands_eV_by_distance_from_that_interface": {"4 Å": 0.0, "8 Å": -0.01, "11 Å": -0.02, "14 Å": -0.02, "17 Å": -0.01}}, "LAK": {"oxide_edges_nearest_the_defect_in_the_clean_stack_eV": {"valence": -3.34, "conduction": 1.47}, "bader_charges": {"H256": -0.64, "Mo59": 0.14, "Mo33": 0.08, "Mo45": 0.06, "Mo60": 0.19}, "their_changes_from_the_clean_stack": {"Mo59": 0.09, "Mo33": 0.09, "Mo45": 0.08, "Mo60": 0.11}, "spin_on_the_near_atoms_muB": 0.0, "shift_of_the_oxide's_bands_eV_by_distance_from_that_interface": {"4 Å": 0.0, "8 Å": -0.01, "11 Å": -0.02, "14 Å": -0.02, "17 Å": -0.01}}, "r²SCAN": {"oxide_edges_nearest_the_defect_in_the_clean_stack_eV": {"valence": -3.26, "conduction": 1.32}, "bader_charges": {"H256": -0.56, "Mo59": 0.12, "Mo33": 0.08, "Mo45": 0.07, "Mo60": 0.16}, "their_changes_from_the_clean_stack": {"Mo59": 0.09, "Mo33": 0.09, "Mo45": 0.08, "Mo60": 0.1}, "spin_on_the_near_atoms_muB": 0.0, "shift_of_the_oxide's_bands_eV_by_distance_from_that_interface": {"4 Å": 0.0, "8 Å": -0.01, "11 Å": -0.02, "14 Å": -0.02, "17 Å": -0.01}}, "PBEsol": {"oxide_edges_nearest_the_defect_in_the_clean_stack_eV": {"valence": -2.92, "conduction": 1.06}, "bader_charges": {"H256": -0.49, "Mo59": 0.1, "Mo33": 0.08, "Mo45": 0.06, "Mo60": 0.13}, "their_changes_from_the_clean_stack": {"Mo59": 0.08, "Mo33": 0.08, "Mo45": 0.08, "Mo60": 0.09}, "spin_on_the_near_atoms_muB": 0.0, "shift_of_the_oxide's_bands_eV_by_distance_from_that_interface": {"4 Å": 0.0, "8 Å": -0.01, "11 Å": -0.01, "14 Å": -0.01, "17 Å": -0.01}}}, "run_times": ["survey of an interstitial's places with the learned potential PET-MAD (256 atoms): 49 s on 16 vCPUs (Intel Xeon).", "search of the defect's forms with the learned potential PET-MAD (256 atoms): 160 s on 16 vCPUs (AMD EPYC).", "relaxation with r²SCAN, 9 runs (255 to 256 atoms): 154 to 595 s each on 16 vCPUs (AMD EPYC, Intel Xeon).", "single point with r²SCAN, 4 runs (255 to 256 atoms): 282 to 1,440 s each on 32 vCPUs (AMD EPYC).", "relaxations with a learned potential, and not DFT (256 atoms): 8 s on one shared H100.", "single point with HSE06 (255 atoms): 253 s on one H100.", "single point with HSE06 (256 atoms): 297 s on one H200.", "single point with LAK, 2 runs (255 to 256 atoms): 1,455 to 1,733 s each on 32 vCPUs (AMD EPYC, Intel Xeon).", "single point with PBEsol, 2 runs (255 to 256 atoms): 464 to 957 s each on 32 vCPUs (AMD EPYC)."]}